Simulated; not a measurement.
{"formula": "CsAlGeO4", "space_group": "Imm2", "property": "electric field gradients and quadrupole couplings", "method": {"name": "r²SCAN", "program": "dft", "known_error": "In our tests on 74 crystals, 83 quadrupole couplings of various elements lay typically 10% from the measured ones, and within 25% four times in five, though small ones can be far off."}, "notes": ["The gradients are for atoms at rest. Vzz is the tensor's principal value of largest size. A coupling is the size of eQVzz/h, for the isotope's tabulated quadrupole moment Q (Stone, IAEA, INDC(NDS)-0833, 2021). A site's number counts its element's sites in the structure's order.", "The remaining notes are on the crystal's structure and ground state.", "The gap in r²SCAN is typically 20 to 30% too narrow, by our tests."], "caution": "Some of these results are doubtful; see the notes after them.", "values": {"sites": {"Cs1": {"Vzz_1e21_V_per_m2": -4.27, "asymmetry": 0.5, "isotope": "133Cs", "quadrupole_coupling_size_MHz": 0.354, "highest_NQR_line_MHz": 0.074}, "Cs2": {"Vzz_1e21_V_per_m2": -5.47, "asymmetry": 0.98, "isotope": "133Cs", "quadrupole_coupling_size_MHz": 0.454, "highest_NQR_line_MHz": 0.087}, "Al": {"Vzz_1e21_V_per_m2": -1.5, "asymmetry": 0.02, "Vzz_axis": "towards a neighbouring O", "isotope": "27Al", "quadrupole_coupling_size_MHz": 5.31, "highest_NQR_line_MHz": 1.59}, "Ge": {"Vzz_1e21_V_per_m2": 5.38, "asymmetry": 0.05, "isotope": "73Ge", "quadrupole_coupling_size_MHz": 25.5, "highest_NQR_line_MHz": 4.25}, "O1": {"Vzz_1e21_V_per_m2": 4.45, "asymmetry": 0.25, "isotope": "17O", "quadrupole_coupling_size_MHz": 2.75, "highest_NQR_line_MHz": 0.816}, "O2": {"Vzz_1e21_V_per_m2": 12.9, "asymmetry": 0.26, "isotope": "17O", "quadrupole_coupling_size_MHz": 8.01, "highest_NQR_line_MHz": 2.37}, "O3": {"Vzz_1e21_V_per_m2": 10.0, "asymmetry": 0.04, "isotope": "17O", "quadrupole_coupling_size_MHz": 6.19, "highest_NQR_line_MHz": 1.86}, "O4": {"Vzz_1e21_V_per_m2": 9.14, "asymmetry": 0.21, "isotope": "17O", "quadrupole_coupling_size_MHz": 5.66, "highest_NQR_line_MHz": 1.68}}}, "structure": {"cell": {"a": 5.62, "b": 8.86, "c": 9.699}, "sites": [["Cs", "2a", 0, 0, 0], ["Cs", "2b", 0, 0.5, 0.0973], ["Al", "4d", 0, 0.193, 0.3859], ["Ge", "4d", 0, 0.3089, 0.7212], ["O", "2a", 0, 0, 0.4043], ["O", "2b", 0, 0.5, 0.7653], ["O", "4d", 0, 0.2877, 0.5447], ["O", "8e", 0.2472, 0.2687, 0.2959]], "relaxed_in": "r²SCAN", "starting_structure": "a calculated one, made by putting other elements into a structure from the Materials Project or the Crystallography Open Database and relaxing it with the learned potential PET-OMat"}, "ground_state": {"method": "r²SCAN", "program": "dft", "energy_above_hull_meV_per_atom": 21, "magnetic_order": "none"}, "notes_on_the_results": {"notes": ["Among the atoms of Al, Vzz lies along 2 different directions.", "By Löwdin's projections, Al's p orbital along the axis of Vzz holds 0.41 electrons, and the two across it 0.41 each on average. These counts move charge from anions to cations, so they compare only between sites with like neighbours, and to about 0.03 electron. In our tests an imbalance of under 0.2 electron followed the gradient poorly.", "Where the asymmetry is near 1, Vzz's sign and axis say little.", "The remaining notes are on the crystal's structure and ground state.", "The crystal lies 21 meV per atom above another structure of this formula, one built by analogy with a form of CsAlSiO₄, in space group Pna2_1."]}, "run_times": {"this_property": ["r²SCAN single point with electric field gradients (14 atoms, 192 k-points): 26 s on 4 vCPUs (Intel Xeon).", "r²SCAN single point (14 atoms, 192 k-points): 42 s on 4 vCPUs (Intel Xeon).", "Together these used 4.5 vCPU-minutes."]}}